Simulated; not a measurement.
{"formula": "Ba2Sn3Sb6", "space_group": "Pnma", "property": "Mössbauer parameters", "of": {"nucleus": "121Sb"}, "method": {"name": "r²SCAN+rVV10", "program": "dft", "known_error": "In our tests its isomer shifts missed 16 measured ones by 0.5 mm/s on average, and its quadrupole couplings missed 83 measured ones of various elements, three of them Sb's, by 10% in the median."}, "notes": ["The parameters are for atoms at rest. Velocities are for the γ ray of 37.13 keV. The coupling is eQVzz, for the ground level's tabulated quadrupole moment Q of −543 mb (Stone, IAEA, INDC(NDS)-0833, 2021). A site's number counts its element's sites in the structure's order.", "The isomer shift is against InSb, from the density at the nucleus by a straight line that is fitted to the measured shifts of 16 sites. In our tests that line put InSb itself at +0.47 mm/s, and not at zero. How well it ranks similar crystals hasn't been tested.", "Spin–orbit coupling is left out, which can move the gradients at and beside Sn and Sb. In our tests it moved some heavy elements' by next to nothing, and Bi's in Bi₂Se₃ by over half.", "Where the asymmetry is near 1, the signs and Vzz's axis say little."], "caution": "The crystal's structure or ground state is in some doubt; see the notes after the results.", "values": {"sites": {"Sb1": {"isomer_shift_mm_per_s": -0.49, "quadrupole_coupling_mm_per_s": 5.57, "Vzz_1e21_V_per_m2": -12.7, "asymmetry": 0.86, "Vzz_axis": "at 59° to its shortest bond (to Sn)"}, "Sb2": {"isomer_shift_mm_per_s": -1.36, "quadrupole_coupling_mm_per_s": 21.22, "Vzz_1e21_V_per_m2": -48.4, "asymmetry": 0.03, "Vzz_axis": "at 87° to its shortest bond (to Sb)"}, "Sb3": {"isomer_shift_mm_per_s": -1.25, "quadrupole_coupling_mm_per_s": 18.38, "Vzz_1e21_V_per_m2": -41.9, "asymmetry": 0.22, "Vzz_axis": "at 84° to its shortest bond (to Sb)"}, "Sb4": {"isomer_shift_mm_per_s": -1.08, "quadrupole_coupling_mm_per_s": 5.64, "Vzz_1e21_V_per_m2": -12.9, "asymmetry": 0.97, "Vzz_axis": "towards a neighbouring Sn"}, "Sb5": {"isomer_shift_mm_per_s": -0.32, "quadrupole_coupling_mm_per_s": -6.61, "Vzz_1e21_V_per_m2": 15.1, "asymmetry": 0.81, "Vzz_axis": "at 12° to its shortest bond (to Sn)"}, "Sb6": {"isomer_shift_mm_per_s": -1.32, "quadrupole_coupling_mm_per_s": 13.3, "Vzz_1e21_V_per_m2": -30.3, "asymmetry": 0.2, "Vzz_axis": "at 41° to its shortest bond (to Sn)"}}, "mean_isomer_shift_mm_per_s": -0.97}, "structure": {"cell": {"a": 13.459, "b": 4.434, "c": 24.806}, "sites": [["Ba", "4c", 0.0492, 0.25, 0.0794], ["Ba", "4c", 0.1305, 0.25, 0.3907], ["Sn", "4c", 0.0423, 0.25, 0.2504], ["Sn", "4c", 0.196, 0.25, 0.733], ["Sn", "4c", 0.3203, 0.25, 0.0973], ["Sb", "4c", 0.0662, 0.25, 0.6439], ["Sb", "4c", 0.1605, 0.25, 0.9214], ["Sb", "4c", 0.3032, 0.25, 0.4966], ["Sb", "4c", 0.348, 0.25, 0.3012], ["Sb", "4c", 0.3851, 0.25, 0.6849], ["Sb", "4c", 0.4301, 0.25, 0.9969]], "relaxed_in": "r²SCAN+rVV10", "starting_structure": "a measured one from the Crystallography Open Database"}, "ground_state": {"method": "r²SCAN+rVV10", "program": "dft", "energy_above_hull_meV_per_atom": 0, "magnetic_order": "none"}, "notes_on_the_results": {"notes": ["By Löwdin's projections, Sb2's valence shell holds 1.67 s and 3.41 p electrons, of which the p orbital along the axis of Vzz holds 1.47 electrons, and the two across it 0.97 each on average; Sb3's valence shell holds 1.68 s and 3.43 p electrons, of which the p orbital along the axis of Vzz holds 1.43 electrons, and the two across it 1.00 each on average; Sb6's valence shell holds 1.64 s and 3.27 p electrons, of which the p orbital along the axis of Vzz holds 1.28 electrons, and the two across it 0.99 each on average. These counts move charge from anions to cations, so they compare only between sites with like neighbours, and to about 0.03 electron. In our tests such counts followed large changes of a gradient, but not always those of about 10%. In a few test crystals an s electron was worth about −19 mm/s of shift, and a p electron +1.", "The remaining notes are on the crystal's structure and ground state.", "The ground state's band edges weren't searched for again with spin–orbit coupling, so its gap with that may be too wide.", "In r²SCAN+rVV10, a gap as narrow as this crystal's is often half the real one, or less."]}, "run_times": {"this_property": ["r²SCAN+rVV10 single point with electric field gradients (44 atoms, 24 k-points): 67 s on 16 vCPUs (AMD EPYC).", "r²SCAN+rVV10 single point (44 atoms, 24 k-points): 95 s on 16 vCPUs (AMD EPYC).", "Together these used 43 vCPU-minutes."]}}